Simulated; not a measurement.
{"formula": "Hf2Pd2InSb", "space_group": "I-42d", "property": "spin–orbit splittings at the band edges", "method": {"name": "r²SCAN with spin–orbit coupling", "program": "dft", "known_error": "In our tests on 11 semiconductors with no atom heavier than tellurium, r²SCAN's split-off energies were typically 5% under the measured ones (in Carrier and Wei, arXiv:cond-mat/0403409), while its gaps are usually too narrow, and its spin splittings have had only one test against measurement (Sakano et al., arXiv:1205.3005)."}, "notes": ["The bands, and so the gap, were made self-consistent with spin–orbit coupling, with no atom moved.", "Coordinates of k are in the reciprocal axes of the conventional cell.", "The remaining notes are on the crystal's structure and ground state.", "In an intermetallic compound, boride, carbide or silicide of a transition metal, the gap in r²SCAN can be too wide as well as too narrow."], "values": {"r²SCAN_gap_without_the_coupling_eV": 0.46, "r²SCAN_gap_with_the_coupling_eV": 0.45, "valence_top_at": "near k = (0.1, 0.1, 0)", "conduction_bottom_at": "Γ", "valence_spin_splitting_meV": 45, "valence_spin_splitting_coefficient_α_eV_Å": 0.08, "conduction_spin_splitting_meV": 0, "conduction_spin_splitting_coefficient_α_eV_Å": 0.06}, "structure": {"cell": {"a": 6.318, "c": 12.691}, "sites": [["Hf", "8c", 0, 0, 0.2449], ["Pd", "8d", 0.2566, 0.25, 0.125], ["In", "4a", 0, 0, 0], ["Sb", "4b", 0, 0, 0.5]], "relaxed_in": "r²SCAN", "starting_structure": "a calculated one from the Open Quantum Materials Database"}, "ground_state": {"method": "r²SCAN", "program": "dft", "energy_above_hull_meV_per_atom": 0, "magnetic_order": "none"}, "notes_on_the_results": {"notes": ["Without the coupling, the valence edge at Γ has three levels within 31 meV. With it, the second pair of levels there lies 5.4 meV lower than the first, and the third 35 meV lower. The closest fit to one threefold level has a split-off energy of 9.0 meV. That doesn't count as a value, since unrelated levels can fit so small an energy by chance.", "Without the coupling, the conduction edge isn't a threefold level that lies clear of the other bands, so it gets no split-off energy.", "Spins at the valence edge: the band's two branches lie 45 meV apart. The edge lies 0.147 Å⁻¹ from Γ, where time reversal makes them meet, and 9.7 meV higher than the band there. Near Γ they part by 2αk, with a linear coefficient α of 0.08 eV Å across [0 0 1] and next to nothing along it. The two branches carry next to no spin.", "Spins at the conduction edge: the band's two branches lie within 1 meV of each other. Near Γ they part by 2αk, with a linear coefficient α of 0.06 eV Å across [0 0 1] and next to nothing along it. The spins turn the opposite way to k as k goes round the point, in Dresselhaus's pattern. Their component along any one axis makes up at most 50% of their squared length, with each direction of k weighted by its splitting squared. Rashba's pattern makes up 0% of the spins' squared length, with the same weights."]}, "run_times": {"this_property": ["r²SCAN+SOC single point with band energies (12 atoms, 75 k-points, with a search for the band edges over many further k-points): 84 s on 16 vCPUs (AMD EPYC)."]}}